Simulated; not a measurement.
{"formula": "ScTi5N4", "space_group": "C2/m", "property": "surface energy and work function", "of": {"face": "(1 0 0)", "terminations": ["Ti, with TiN at 0.11 Å beneath it as cut", "ScTiN2, with Ti at 2.03 Å beneath it as cut"]}, "method": {"name": "r²SCAN on a slab", "program": "dft", "known_error": "In our r²SCAN tests, work functions were 0.2 eV too low on average and up to 0.7 (37 faces of 16 crystals), and five elements' mean surface energies within 21% of measurement; compounds' are untested."}, "notes": ["The surface stress is rough: in our test on one face of a metal, it went from 0.8 to 1.9 N/m with the mesh and the thickness.", "The cut breaks 21.4 Sc–Ti (2.94 to 2.98 Å), 21.4 Ti–Ti (3.00 to 3.14 Å), 10.7 Ti–N (2.10 to 2.11 Å) and 5.3 Sc–N (2.14 Å) bonds per nm², for the two new faces together.", "The slab's two sides differ, so its energy and stress are their means, and any pair of numbers is in the order of the terminations.", "The slab is bare and stoichiometric. A learned potential (PET-OMat) chose its cut and starting positions, from which r²SCAN relaxed it, with its middle held. A reconstruction may have been missed, and no other thickness was tried."], "structure": {"cell": {"a": 12.901, "b": 3.045, "c": 6.152, "beta": 105.17}, "sites": [["Sc", "2a", 0, 0, 0], ["Ti", "2c", 0, 0, 0.5], ["Ti", "4i", 0.3268, 0, 0.6802], ["Ti", "4i", 0.3366, 0, 0.1496], ["N", "4i", 0.172, 0, 0.0894], ["N", "4i", 0.4944, 0, 0.7346]], "relaxed_in": "r²SCAN", "starting_structure": "a calculated one from the Alexandria database", "slab": {"atoms": 30, "thickness_A": 18.7, "surface_cell": {"a": 3.04, "b": 6.15, "gamma": 90.0}}}, "values": {"mean_surface_energy_J_per_m2": 1.7, "work_function_eV": [3.39, 2.56], "mean_tensile_surface_stress_averaged_over_directions_N_per_m": 3.5, "outer_atoms_move_out_from_slab_middle_A": [{"Ti": -0.07}, {"N": -0.04, "Ti": -0.28, "Sc": 0.03}]}, "ground_state": {"method": "r²SCAN", "program": "dft", "energy_above_hull_meV_per_atom": 67, "magnetic_order": "none"}, "run_times": {"this_property": ["The learned potential PET-OMat, first guess at the structure, which DFT may not use (10 atoms): 14 s on 4 vCPUs (Intel Xeon).", "The learned potential PET-OMat, screening and relaxations of candidate slabs, 3 runs (at most 112 atoms): from 32 s (1 face) to 6.9 min (17 faces) on 16 vCPUs (AMD EPYC), summing to 8.4 min.", "r²SCAN relaxation in a fixed cell, 3 runs (cell with vacuum, 6 steps): from 69 s (50 atoms, 30 k-points) to 2.6 min (60 atoms, 36 k-points) on 16 vCPUs, summing to 6.0 min.", "r²SCAN relaxation in a fixed cell (30 atoms, 72 k-points, cell with vacuum, 6 steps): 5 s on one H100 GPU.", "r²SCAN single point, 7 runs: from 33 s (20 atoms, 891 k-points) to 3.3 min (60 atoms, 81 k-points, cell with vacuum) on 16 vCPUs, summing to 11 min.", "r²SCAN single point (10 atoms, 1,782 k-points): 73 s on 4 vCPUs (Intel Xeon 6975P-C).", "Together these used 6.8 vCPU-hours and 5 s of an H100.", "These runs were for 4 cuts of its faces together."]}}